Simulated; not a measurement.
{"formula": "AuSb2H4F16", "space_group": "P-1", "property": "electric field gradients and quadrupole couplings", "method": {"name": "r²SCAN+rVV10", "program": "dft", "known_error": "These runs use the DFT code's usual PAW data, as the ground state did."}, "notes": ["The gradients are for atoms at rest. Vzz is the tensor's principal value of largest size. A coupling is the size of eQVzz/h, for the isotope's tabulated quadrupole moment Q (Stone, IAEA, INDC(NDS)-0833, 2021). A site's number counts its element's sites in the structure's order.", "Spin–orbit coupling is left out, which can move the gradients at and beside Au and Sb. In our tests it moved some heavy elements' by next to nothing, and Bi's in Bi₂Se₃ by over half.", "The gradients are those of the magnetic state, whose order, uneven filling of the orbitals or slight distortion can give a site a gradient or an asymmetry that the structure's symmetry forbids. Where it makes a site's atoms differ, the largest is given. An NQR line leaves out the hyperfine field of that order, which would split it.", "Our tests had no ²H.", "The remaining notes are on the crystal's structure and ground state.", "Without a U, the gap in r²SCAN+rVV10 of a compound with moments on an open d shell can be several times too narrow.", "With spin–orbit coupling a gap in r²SCAN+rVV10 is usually too narrow, so it needn't be nearer the real one than the gap without.", "r²SCAN+rVV10 can choose the wrong magnetic order, or give one to a crystal that really has none."], "caution": "Some of these results are doubtful; see the notes after them.", "structure": {"cell": {"a": 5.509, "b": 5.492, "c": 9.115, "alpha": 90.09, "beta": 84.5, "gamma": 87.93}, "sites": [["Au", "1a", 0, 0, 0], ["Sb", "2i", 0.4249, 0.2932, 0.7383], ["H", "2i", 0.0871, 0.2545, 0.462], ["H", "2i", 0.123, 0.2276, 0.2457], ["F", "2i", 0.0043, 0.7224, 0.6227], ["F", "2i", 0.1767, 0.233, 0.6109], ["F", "2i", 0.208, 0.1891, 0.1451], ["F", "2i", 0.1818, 0.4561, 0.8652], ["F", "2i", 0.3093, -0.0075, 0.8385], ["F", "2i", 0.3492, 0.6878, 0.1202], ["F", "2i", 0.3535, 0.9015, 0.3828], ["F", "2i", 0.4783, 0.4186, 0.3554]], "relaxed_in": "r²SCAN+rVV10", "starting_structure": "a measured one from the Crystallography Open Database"}, "values": {"sites": {"Au": {"Vzz_1e21_V_per_m2": -24.0, "asymmetry": 0.17, "Vzz_axis": "at 88° to its shortest bond (to F)", "isotope": "197Au", "quadrupole_coupling_size_MHz": 318, "highest_NQR_line_MHz": 160}, "Sb": {"Vzz_1e21_V_per_m2": -7.16, "asymmetry": 0.72, "isotope": "121Sb", "quadrupole_coupling_size_MHz": 94.0, "highest_NQR_line_MHz": 26.1}, "H1": {"Vzz_1e21_V_per_m2": 2.94, "asymmetry": 0.03, "isotope": "2H", "quadrupole_coupling_size_MHz": 0.203, "highest_NQR_line_MHz": 0.154}, "H2": {"Vzz_1e21_V_per_m2": 1.86, "asymmetry": 0.11, "isotope": "2H", "quadrupole_coupling_size_MHz": 0.128, "highest_NQR_line_MHz": 0.1}, "F1": {"Vzz_1e21_V_per_m2": 19.6, "asymmetry": 0.41}, "F2": {"Vzz_1e21_V_per_m2": 16.6, "asymmetry": 0.16}, "F3": {"Vzz_1e21_V_per_m2": 16.7, "asymmetry": 0.87}, "F4": {"Vzz_1e21_V_per_m2": 16.0, "asymmetry": 0.15}, "F5": {"Vzz_1e21_V_per_m2": 14.5, "asymmetry": 0.64}, "F6": {"Vzz_1e21_V_per_m2": 16.3, "asymmetry": 0.02}, "F7": {"Vzz_1e21_V_per_m2": 16.9, "asymmetry": 0.04}, "F8": {"Vzz_1e21_V_per_m2": 16.4, "asymmetry": 0.03}}}, "ground_state": {"method": "r²SCAN+rVV10", "program": "dft", "energy_above_hull_meV_per_atom": 0, "magnetic_order": "ferromagnetic", "kind_of_order_is_decided_in_this_method": false}, "notes_on_the_results": {"notes": ["By Löwdin's projections in the DFT code, Au's d orbitals hold 9.22 electrons, and dxy + dx²−y² − (dxz + dyz)/2 − dz² is −0.63, with z along the axis of Vzz. These counts move charge from anions to cations, so they compare only between sites with like neighbours, and to about 0.03 electron. A positive imbalance makes Vzz more positive, but uneven p orbitals, which aren't counted, often outweigh it.", "The gradient at Au is less sure than the known error says. Those of linear gold(I) were 11 to 38% too small, and those of square-planar gold(III) up to 1.9 mm/s off, most of all where the measured one is near zero.", "Where the asymmetry is near 1, Vzz's sign and axis say little.", "The remaining notes are on the crystal's structure and ground state.", "Its volume ends 8% smaller and its cell's b ends 6% shorter than in the measured structure from which it began. The calculation leaves out thermal and zero-point expansion.", "The magnetic order is undecided, since the lowest states are too close to rank with confidence.", "The gap depends on the order: in r²SCAN+rVV10 and on the same k-points, another state, with opposed spins and no net moment, has a gap that is 0.08 eV wider."]}, "run_times": {"this_property": ["r²SCAN+rVV10 single point with electric field gradients (23 atoms, 144 k-points, spin-polarised): 1.9 min on 16 vCPUs (Intel Xeon).", "r²SCAN+rVV10 single point (23 atoms, 144 k-points, spin-polarised): 60 s on 16 vCPUs (AMD EPYC).", "Together these used 46 vCPU-minutes."]}}